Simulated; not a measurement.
{"formula": "Li2VCl4", "space_group": "Cmmm", "property": "band gap and magnetic moments under pressure", "method": {"name": "r²SCAN+U (U = 1 eV on V), from cells of slightly less and more volume with the shape and atoms relaxed, at 0 K", "program": "dft", "known_error": "In our tests of r²SCAN on nine mostly stiff crystals without moments, the gap's dE/d ln V was on average 1.0 eV from the measured one and its dE/dP 7 meV per GPa, though a soft crystal's error per GPa can be many times that, and those tests say nothing of a magnet's slopes."}, "notes": ["The remaining notes are on the crystal's structure and ground state.", "In our tests on five chlorides and bromides, the gap in r²SCAN with a U was up to 1.5 eV too narrow.", "r²SCAN+U can choose the wrong magnetic order, or give one to a crystal that really has none."], "caution": "Some of these results are doubtful; see the notes after them.", "values": {"gap_slope_with_pressure_meV_per_GPa": -10.9, "gap_slope_with_log_volume_eV": 0.29, "least_direct_gap_slope_with_log_volume_eV": 0.28, "log_moment_slope_with_log_volume": 0.03, "hydrostatic_bulk_modulus_GPa": 26.7}, "structure": {"cell": {"a": 7.277, "b": 10.356, "c": 3.606}, "sites": [["Li", "4e", 0.25, 0.25, 0], ["V", "2c", 0.5, 0, 0.5], ["Cl", "4g", 0.2621, 0, 0], ["Cl", "4j", 0, 0.2593, 0.5]], "relaxed_in": "r²SCAN+U (U = 1 eV on V)", "starting_structure": "a calculated one from the Alexandria database"}, "ground_state": {"method": "r²SCAN+U", "program": "dft", "energy_above_hull_meV_per_atom": 0, "band_gap_eV": 3.39, "magnetic_order": "antiferromagnetic"}, "notes_on_the_results": {"notes": ["With 2% less and more volume (steps of 0.02 in ln V), and the shape and atoms relaxed, in the same magnetic order, the pressure changes by +0.56 and −0.51 GPa, which is a bulk modulus of 26.7 GPa. Each 1% of volume changes a by 0.40%, b by 0.35% and c by 0.26%.", "The r²SCAN+U gap changes by −6 meV when squeezed and by +6 meV when stretched, so dE/d ln V is 0.29 eV and dE/dP is −10.9 meV per GPa.", "The gap stays direct, so the least direct gap has nearly the same slope.", "The integral of the spin density's size, which is 0.44 μB per atom, changes by −0.06% when squeezed and by +0.06% when stretched, so d ln m/d ln V is 0.03.", "A slope of under 1 eV in the volume is within the method's error, so even its sign is unsure."]}, "run_times": {"this_property": ["r²SCAN+U relaxation in a fixed cell, 8 runs (14 atoms, 144 k-points, spin-polarised): from 13 s (2 steps) to 22 s (3 steps) on 16 vCPUs (Intel Xeon), summing to 2.4 min.", "r²SCAN+U single point with band energies, 3 runs (14 atoms, 144 k-points, spin-polarised): from 14 s (bands at 43 k-points) to 29 s (bands at 40 k-points) on 16 vCPUs (Intel Xeon), summing to 58 s.", "Together these used 53 vCPU-minutes."]}}